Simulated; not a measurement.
{"formula": "Tl3Ce2CrSe6", "space_group": "C2/m", "property": "relaxed structure and formation energy", "method": {"name": "r²SCAN+rVV10", "program": "our DFT code", "known_error": "On compounds with a large volume per atom in our tests, it missed measured formation enthalpies by 0.06 eV per atom and volumes by 1.7% on average. Its competing phases and elements may have used any of our builds. Put on one zero, their energies agreed within 0.13 meV per atom in nine of ten, but about one magnetic run in fifty ended in another state."}, "notes": ["A learned potential took the relaxation's first steps, and DFT finished it. No distortion of lower symmetry was looked for, except any that an order of spins or orbitals brings, so the crystal may be unstable against one.", "The values with spin–orbit coupling rest on a further run, with no atom moved and the spins started along c. All the others leave it out. In our tests on six compounds, our DFT code and VASP differed by 0.01 eV per atom on average in the coupling's effect on the formation energy.", "The hull is built from a list of measured and predicted phases of these elements, in the same method. Most of those were relaxed by a learned potential and then loosely by DFT, which in a few left the potential's cell as it was.", "In our tests the cohesive energies of 22 transition metals missed by 0.4 eV per atom on average, and a compound carries its elements' errors in proportion.", "Without spin–orbit coupling, which lowers free atoms of Tl, Pb, Bi and Po, the cohesive energy is too high.", "The states at the Fermi level are averaged over about 0.1 eV.", "A label such as Tl1 counts that element's sites, in the structure's order.", "Our list of phases has no other structure of this formula, so none was compared.", "r²SCAN leaves the 4f electron of trivalent Ce at the Fermi level, which can make an insulator a metal. A partly filled 4f shell has several states in r²SCAN, and a calculation can end in one that is up to 0.1 eV per atom above the lowest.", "Without a U, r²SCAN+rVV10 can turn an insulating sulfide or selenide with moments into a metal, as r²SCAN did GaV₄S₈ in our tests, though most such metals had no gap in HSE06 either.", "r²SCAN+rVV10 can give a metal moments that are too large, or that the real one lacks, and can choose the wrong order.", "The moment on Ce is the spin alone, without the orbital moment, which opposes the spin and is usually larger."], "caution": "Some of these results are doubtful; see the notes after them.", "structure": {"cell": {"a": 7.191, "b": 12.387, "c": 7.97, "beta": 107.31}, "sites": [["Tl", "2a", 0, 0, 0], ["Tl", "4g", 0, 0.3233, 0], ["Ce", "4h", 0, 0.1653, 0.5], ["Cr", "2d", 0, 0.5, 0.5], ["Se", "4i", 0.2697, 0, 0.7132], ["Se", "8j", 0.215, 0.3505, 0.6981]], "relaxed_in": "r²SCAN+rVV10", "before_relaxation": {"source": "a calculated one from the Alexandria database", "space_group": "C2/m", "cell": {"a": 7.203, "b": 12.42, "c": 8.116, "beta": 107.41}, "sites": [["Tl", "2a", 0, 0, 0], ["Tl", "4g", 0, 0.327, 0], ["Ce", "4h", 0, 0.1654, 0.5], ["Cr", "2d", 0, 0.5, 0.5], ["Se", "4i", 0.2561, 0, 0.7088], ["Se", "8j", 0.2185, 0.3462, 0.6961]]}}, "values": {"formation_energy_eV_per_atom": -1.23, "energy_above_hull_meV_per_atom": 61, "cohesive_energy_eV_per_atom": 4.21, "band_gap_eV": 0.0, "states_at_fermi_level_per_eV_per_atom": 0.49, "unenhanced_sommerfeld_coefficient_mJ_per_K2_per_mol_of_atoms": 1.15, "density_g_per_cm3": 6.95, "volume_Å3_per_atom": 28.24, "magnetic_order": "ferromagnetic", "kind_of_order_is_decided_in_this_method": false, "net_moment_μB_per_formula_unit": 5.0, "formation_energy_with_spin_orbit_eV_per_atom": -1.194, "band_gap_with_spin_orbit_eV": 0.0, "states_at_fermi_level_with_spin_orbit_per_eV_per_atom": 0.51, "dimensions_of_bonding": 3, "is_polar": false, "nearest_neighbours_Å": {"Cr–Se": 2.62, "Ce–Se": 2.94, "Tl–Se": 3.24}, "neighbours": {"Tl1": "6 Se (4 at 3.24 and 2 at 3.41 Å) [TlSe₆ octahedron, angles 70 to 110°]", "Tl2": "6 Se (4 at 3.24 and 2 at 3.42 Å) [TlSe₆ octahedron, angles 70 to 106°]", "Ce": "6 Se (2 at 2.94, 2 at 2.95 and 2 at 2.98 Å) [CeSe₆ octahedron, angles 78 to 96°]", "Cr": "6 Se (4 at 2.62 and 2 at 2.70 Å) [CrSe₆ octahedron]", "Se1": "1 Cr at 2.70 Å, 2 Ce at 2.98 Å and 3 Tl (2 at 3.24 and 1 at 3.41 Å)", "Se2": "1 Cr at 2.62 Å, 2 Ce at 2.94 and 2.95 Å and 3 Tl (2 at 3.24 and 1 at 3.42 Å)"}, "lowest_mixture_of_other_formulas": [{"formula": "TlCeSe2", "space_group": "R-3m", "share_of_atoms": 0.667, "formation_energy_eV_per_atom": -1.577, "structure_is_by_analogy": true}, {"formula": "TlCrSe2", "space_group": "P-3m1", "share_of_atoms": 0.333, "formation_energy_eV_per_atom": -0.72, "structure_is_by_analogy": true}], "energy_above_that_mixture_meV_per_atom": 61}, "notes_on_the_results": {"notes": ["Through its 6 Se, each Tl shares edges with 6 Tl, 4 Ce and 2 Cr, and corners with 4 Ce and 2 Cr. Through its 6 Se, Ce shares edges with 6 Tl, 3 Ce and 3 Cr, and corners with 6 Tl. Through its 6 Se, Cr shares edges with 6 Tl and 6 Ce, and corners with 6 Tl.", "The formation energy is relative to hcp Tl, fcc Ce, antiferromagnetic bcc Cr and trigonal Se.", "The magnetic order is undecided, since the lowest states are too close to rank with confidence."]}, "run_times": {"relaxation_and_ground_state": ["The learned potential PET-OMat, first guess at the structure, which DFT may not use (12 atoms): 9 s on 4 vCPUs (Intel Xeon).", "Our DFT code, r²SCAN+rVV10 single point (12 atoms, 30 k-points, spin-polarised): 3.8 min on 4 vCPUs (Intel Xeon).", "Our DFT code, r²SCAN+rVV10 single point, 14 runs (spin-polarised, light settings): from 21 s (12 atoms, 96 k-points) to 16 min (24 atoms, 60 k-points) on 16 vCPUs, summing to 41 min.", "Our DFT code, r²SCAN+rVV10 relaxation, 5 runs (spin-polarised): from 5.3 min (12 atoms, 256 k-points, 2 steps) to 19 min (12 atoms, 320 k-points, 4 steps) on 16 vCPUs (Intel Xeon), summing to 56 min.", "Our DFT code, r²SCAN+rVV10 single point, 5 runs (spin-polarised, light settings): from 18 s (24 atoms, 48 k-points) to 95 s (24 atoms, 64 k-points) on 16 vCPUs, summing to 5.2 min.", "Our DFT code, r²SCAN+rVV10 relaxation (48 atoms, 80 k-points, spin-polarised, 6 steps): 3.8 min on 16 vCPUs (AMD EPYC).", "Our DFT code, r²SCAN+rVV10 single point with band energies, 3 runs (12 atoms, 320 k-points, spin-polarised): from 62 s (bands at 15 k-points) to 4.1 min (bands at 215 k-points) on 16 vCPUs, summing to 7.3 min.", "Our DFT code, r²SCAN+rVV10 single point with density of states (12 atoms, 63 k-points, 504-point k-mesh for the density of states, spin-polarised): 88 s on 16 vCPUs (AMD EPYC).", "Our DFT code, r²SCAN+rVV10+SOC single point with density of states (12 atoms, 63 k-points, 504-point k-mesh for the density of states): 22 min on 16 vCPUs (Intel Xeon).", "Together these used 37 vCPU-hours."]}}